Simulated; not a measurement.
{"material": "La2TeI2", "space_group": "R-3m (166)", "method": "Plane-wave PAW DFT in our DFT code, on a perfect, fully ordered crystal, which may really be disordered, or stable only at another pressure or temperature. The main method, r²SCAN, relaxed it at 0 K within its space group, and searched its primitive cell for a lower electronic or magnetic state. Its Fermi surface is in r²SCAN, PBEsol, LAK (the meta-GGA of Lebeda, Aschebrock and Kümmel), HSE06 and r²SCAN with spin–orbit coupling, all from that structure and any moments, with no further search. Spin–orbit coupling is left out unless it's named. The interpolated bands were cut into sheets at a row of energies, for a thermal mean at 295 K, and Chambers's formula was summed over the electrons' semiclassical orbits on them, without magnetic breakdown. Except in any section on phonons, the scattering isn't calculated. Every state is assumed to have either the same mean free path λ or the same relaxation time, whose size then cancels from the weak-field Hall coefficient. The Hall tensors for assumed scattering in r²SCAN, PBEsol, LAK, HSE06 and r²SCAN with spin–orbit coupling, at 295 and 0 K, and any bands' parts of them, come instead from further runs, in which our own code summed the weak-field limit of Chambers's formula over the sheets' triangles, with no orbits. Those sheets were cut at the usual accuracy. In r²SCAN with spin–orbit coupling that sum took a denser row of energies, since its terms change sharply with energy.", "definitions": "The Hall tensor R is that of E = (R B) × J, and is negative for electrons. Its mean is a third of its trace. The Hall density is 1/|eR|, from that mean, and counts the carriers only for a single round pocket. ρλ is the resistivity times an equal path, and its mean is that of the mean conductivity. The Hall mobility is the size of the mean R over the mean resistivity, so in an anisotropic metal it mixes directions. It's left out where the anisotropy is extreme, or puts it above the mobility for every choice of axes. The ballistic conductance is per area of the named plane. x lies along a, y in the plane of a and b, and z at right angles to both.", "tests": "Our tests, as shares of a Hall tensor's largest component (or of 0.5e-10 m³/C, if that is more), for assumed scattering: in the main method, finer meshes and sheets moved about 4,000 metals' tensors at 0 K by a median 0.3%, about one in 100 by over 10%, and the worst by 56%. Our own sum over the triangles stands in for the orbits where the usual sheets failed, where ρλ differs over tenfold between directions, or where the tensors at 0 and 295 K lie very far apart. In PBEsol, VASP with BoltzTraP2 repeated 131 cells of up to 8 atoms within a median 2.5% for equal paths and 5% for equal times, though a tenth were over about 20% off, and the worst 73%. The finer settings moved the mean transverse magnetoresistance at 100 T nm by a median 0.3% of itself and up to 20%, where it's over 0.001%. HSE06's k-mesh is twice as coarse as the others', and neither it nor the phonons' meshes were tested.", "lab_check": "Our Hall coefficients missed their lab check, which was fixed beforehand for equal paths. In 15 nonmagnetic compounds at room temperature, two of them silicides and none an aluminide, the main method's differed from the measured ones by a median 59%, with one sign wrong, and 5 of 14 elements' signs were wrong too. For equal times the compounds' differed by 57%, with no sign wrong. With the phonons' own scattering they differed by 39%, with no sign wrong, in the 14 that gave a value. Most of the measurements are of films or were read off figures, and three doubtful ones were left out. Other studies of three of our worst misses, which we looked for only afterwards, differ from those used by up to tenfold and lie nearer to ours, so these figures may overstate our errors up to twofold.", "doubts": ["Dispersion may matter to its structure, and was left out, so any weakly bound layers or chains may lie too far apart.", "Some of these results are doubtful; see the notes after them."], "with_the_phonons'_scattering": "Its phonons weren't calculated, so its stability is unchecked too.", "Hall_coefficient_at_295_K_for_assumed_scattering_1e-10_m3_C": {"r²SCAN": {"equal_mean_free_paths": {"field along a": -12.4, "field along c": -8.52, "mean": -11.1}, "equal_relaxation_times": {"field along a": 7.04, "field along c": -0.786, "mean": 4.43}}, "PBEsol": {"equal_mean_free_paths": {"field along a": -6.5, "field along c": -8.28, "mean": -7.09}, "equal_relaxation_times": {"field along a": 7.29, "field along c": -1.19, "mean": 4.46}}, "LAK": {"equal_mean_free_paths": {"field along c": -8.69}, "equal_relaxation_times": {"field along a": 7.24, "field along c": -0.256, "mean": 4.74}}, "HSE06": {"equal_mean_free_paths": {"field along a": -16.5, "field along c": -9.47, "mean": -14.2}, "equal_relaxation_times": {"field along a": 9.78, "field along c": 0.078, "mean": 6.55}}, "r²SCAN with spin–orbit coupling": {"equal_mean_free_paths": {"field along a": -7.62, "field along c": -8.79, "mean": -8.01}, "equal_relaxation_times": {"field along a": 7.18, "field along c": -1.04, "mean": 4.44}}}, "its_mean_for_equal_paths": {"sign": "All 5 methods with a value have it negative, though they share that assumption.", "range_across_methods_1e-10_m3_C": 8.61, "as_percent_of_their_mean_size": 77.0, "equal_times_give_the_opposite_sign_in": ["r²SCAN", "PBEsol", "LAK", "HSE06", "r²SCAN with spin–orbit coupling"]}, "by_band_in_r²SCAN_for_equal_paths": {"about": "The bands near the Fermi level, upwards in energy, but for those with next to no part. Two that a screw axis sticks together on a face of the zone count as one.", "bands": [{"percent_of_the_conductivity": 37.3, "part_of_the_mean_Hall_coefficient_1e-10_m3_C": 15.4}, {"percent_of_the_conductivity": 62.7, "part_of_the_mean_Hall_coefficient_1e-10_m3_C": -26.4}]}, "magnetoresistance": {"about": "The rise of the resistivity in a field, in % and to no finer than 0.001, for equal paths. It depends only on the field times the path. A mean is over fields and currents along x, y and z. These values have no lab check.", "transverse_mean": {"r²SCAN": {"100 T nm": 2.5, "1000 T nm": 89.0}, "PBEsol": {"100 T nm": 2.5, "1000 T nm": 88.0}, "LAK": {"100 T nm": 2.6, "1000 T nm": 91.0}, "HSE06": {"100 T nm": 2.5, "1000 T nm": 93.0}, "r²SCAN with spin–orbit coupling": {"100 T nm": 2.5, "1000 T nm": 90.0}}, "longitudinal_mean": {"r²SCAN": {"100 T nm": 4.1, "1000 T nm": 110.0}, "PBEsol": {"100 T nm": 3.8, "1000 T nm": 94.0}, "LAK": {"100 T nm": 4.1, "1000 T nm": 110.0}, "HSE06": {"100 T nm": 4.0, "1000 T nm": 120.0}, "r²SCAN with spin–orbit coupling": {"100 T nm": 3.7, "1000 T nm": 89.0}}, "in_r²SCAN_at_100_T_nm": {"field along x": {"current along x": 0.061, "current along y": 0.085, "current along z": 1.9}, "field along y": {"current along x": 0.086, "current along y": 0.06, "current along z": 1.9}, "field along z": {"current along x": 5.4, "current along y": 5.4, "current along z": 12.0}}}, "Fermi_surface": {"r²SCAN": {"rho_lambda_1e-16_ohm_m2": {"along a": 24.2, "along c": 7830.0, "mean": 36.3}, "mean_speed_1e5_m_s": 4.66, "ballistic_conductance_1e15_S_m2": {"(0001)": 0.013, "(10-10)": 0.263, "(11-20)": 0.261, "(10-11)": 0.262}}, "PBEsol": {"rho_lambda_1e-16_ohm_m2": {"along a": 23.9, "along c": 6120.0, "mean": 35.8}, "mean_speed_1e5_m_s": 4.33, "ballistic_conductance_1e15_S_m2": {"(0001)": 0.0149, "(10-10)": 0.267, "(11-20)": 0.265, "(10-11)": 0.265}}, "LAK": {"rho_lambda_1e-16_ohm_m2": {"along a": 24.7, "along c": 7280.0, "mean": 36.9}, "mean_speed_1e5_m_s": 4.79, "ballistic_conductance_1e15_S_m2": {"(0001)": 0.013, "(10-10)": 0.259, "(11-20)": 0.256, "(10-11)": 0.257}}, "HSE06": {"rho_lambda_1e-16_ohm_m2": {"along a": 25.4, "along c": 7720.0, "mean": 38.0}, "mean_speed_1e5_m_s": 5.74, "ballistic_conductance_1e15_S_m2": {"(0001)": 0.0129, "(10-10)": 0.252, "(11-20)": 0.249, "(10-11)": 0.25}}, "r²SCAN with spin–orbit coupling": {"rho_lambda_1e-16_ohm_m2": {"along a": 24.6, "along c": 7650.0, "mean": 36.8}, "mean_speed_1e5_m_s": 4.63, "ballistic_conductance_1e15_S_m2": {"(0001)": 0.0128, "(10-10)": 0.26, "(11-20)": 0.258, "(10-11)": 0.258}}}, "at_0_K": {"Hall_coefficient_1e-10_m3_C": {"r²SCAN": {"equal_mean_free_paths": {"field along a": -18.2, "field along c": -8.71, "mean": -15.0}, "equal_relaxation_times": {"field along a": 6.57, "field along c": -1.08, "mean": 4.02}}}, "largest_change_of_a_component_with_finer_meshes_and_sheets_in_r²SCAN": {"equal_mean_free_paths": {"1e-10_m3_C": 0.044, "percent_of_the_largest_component": 0.2}, "equal_relaxation_times": {"1e-10_m3_C": 0.11, "percent_of_the_largest_component": 1.6}}}, "copper_calculated_likewise": {"Hall_coefficient_at_295_K_1e-10_m3_C": {"with_the_phonons'_scattering": {"r²SCAN": -0.399, "PBEsol": -0.389, "RPBE": -0.477}, "equal_mean_free_paths": {"r²SCAN": -0.357, "PBEsol": -0.358, "LAK": -0.35, "HSE06": -0.375}, "equal_relaxation_times": {"r²SCAN": -0.452, "PBEsol": -0.453, "LAK": -0.444, "HSE06": -0.472}}, "transverse_magnetoresistance_at_100_T_nm_percent": {"r²SCAN": 0.027, "PBEsol": 0.027, "LAK": 0.027, "HSE06": 0.028}}, "structure_in_r²SCAN": {"conventional_cell": {"lengths_A": [4.5593, 4.5593, 33.6689], "angles_deg": [90.0, 90.0, 120.0]}, "primitive_vectors_A": [[2.2796, 1.3161, 11.223], [-2.2796, 1.3161, 11.223], [0.0, -2.6323, 11.223]], "fractional_sites": [["La", 0.3859, 0.3859, 0.3859], ["La", 0.6141, 0.6141, 0.6141], ["Te", 0.0, 0.0, 0.0], ["I", 0.2207, 0.2207, 0.2207], ["I", 0.7793, 0.7793, 0.7793]]}, "notes_on_the_results": {"doubts": ["The mean Hall coefficient's sign depends on the scattering: r²SCAN's for equal paths is the opposite of that for equal times, and so may be wrong.", "In r²SCAN its ρλ differs 320-fold between directions, so a polycrystal's Hall coefficient can lie far from this mean.", "In r²SCAN, PBEsol, LAK, HSE06 and r²SCAN with spin–orbit coupling it conducts so poorly in some direction that the Hall components with the current or the Hall voltage along it, and so their mean, may be numerically unsure.", "In PBEsol the Hall tensor's terms change sharply with energy, which our row of energies may not resolve, so at 295 K it may be 10% off or more."]}, "run_times": ["r²SCAN relaxation of the crystal, with a search for lower electronic states, in our DFT code (5 atoms): 283 s on 32 vCPUs (Intel Xeon).", "r²SCAN Fermi sheets at 295 K, with their orbits in a magnetic field, in our DFT code (5 atoms): 247 s on 16 vCPUs (Intel Xeon).", "r²SCAN Fermi sheets at 0 K, with their orbits in a magnetic field, in our DFT code, 2 runs (5 atoms): 65 to 150 s each on 16 vCPUs (Intel Xeon).", "PBEsol Fermi sheets at 295 K, with their orbits in a magnetic field, in our DFT code (5 atoms): 109 s on 16 vCPUs (Intel Xeon).", "LAK Fermi sheets at 295 K, with their orbits in a magnetic field, in our DFT code (5 atoms): 234 s on 16 vCPUs (Intel Xeon).", "HSE06 Fermi sheets at 295 K, with their orbits in a magnetic field, in our DFT code (5 atoms): 128 s on 16 vCPUs (AMD EPYC).", "r²SCAN with spin–orbit coupling Fermi sheets at 295 K, with their orbits in a magnetic field, in our DFT code (5 atoms): 393 s on 16 vCPUs (Intel Xeon).", "r²SCAN Fermi sheets at 295 K, for the sum over their triangles, in our DFT code (5 atoms): 247 s on 16 vCPUs (Intel Xeon).", "PBEsol Fermi sheets at 295 K, for the sum over their triangles, in our DFT code (5 atoms): 146 s on 16 vCPUs (AMD EPYC).", "LAK Fermi sheets at 295 K, for the sum over their triangles, in our DFT code (5 atoms): 685 s on 16 vCPUs (Intel Xeon).", "HSE06 Fermi sheets at 295 K, for the sum over their triangles, in our DFT code (5 atoms): 589 s on 16 vCPUs (AMD EPYC 9755).", "r²SCAN with spin–orbit coupling Fermi sheets at 295 K, for the sum over their triangles, in our DFT code, 2 runs (5 atoms): 588 to 1,479 s each on 16 vCPUs (AMD EPYC, Intel Xeon).", "r²SCAN Fermi sheets at 0 K, for the sum over their triangles, in our DFT code (5 atoms): 47 s on 16 vCPUs (AMD EPYC)."]}